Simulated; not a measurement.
{"formula": "BaGa4O7", "space_group": "P6_3/m", "property": "vacancy", "of": {"defect": "Ga vacancy", "site": ["Ga", "4e", 0, 0, 0.115], "charge": 0}, "method": {"name": "r²SCAN supercell, relaxed in a fixed cell", "program": "dft", "known_error": "In 25 pure metals the vacancy's energy was 0.3 eV from the measured one on average and up to 1.1 eV off, and five vacancies other than O's in compounds with a gap were 0.2 to 1.1 eV too low; no alloy or metallic compound was checked, and of magnetic compounds only two oxides, whose O vacancies were 0.3 and 0.9 eV too high."}, "notes": ["It is in a supercell of 96 atoms that repeats every 10.2 Å.", "In the compound the chemical potential of Ga is at most its element's, and wherever it is lower, the vacancy costs less by as much.", "Only the neutral defect was calculated, though in a crystal with a gap a charged one may cost less.", "An element's sites are numbered in the order in which the structure lists them.", "The remaining notes are on the crystal's structure and ground state.", "The gap in r²SCAN is typically 20 to 30% too narrow, by our tests."], "caution": "Some of these results are doubtful; see the notes after them.", "structure": {"cell": {"a": 5.08, "c": 13.707}, "sites": [["Ba", "2c", "1/3", "2/3", 0.25], ["Ga", "4e", 0, 0, 0.115], ["Ga", "4f", "1/3", "2/3", 0.5067], ["O", "2a", 0, 0, 0.25], ["O", "12i", 0.0076, 0.3557, 0.081]], "relaxed_in": "r²SCAN", "starting_structure": "a guess, made by putting other elements into another crystal's structure, and relaxing or resizing it with learned potentials"}, "values": {"formation_energy_with_its_atom_put_in_its_element_eV": 8.9, "the_same_with_no_atom_moved_eV": 10.18, "element_as": "α-Ga (space group Cmce)", "change_of_net_moment_muB": 1.0}, "ground_state": {"method": "r²SCAN", "program": "dft", "energy_above_hull_meV_per_atom": 0, "magnetic_order": "none"}, "notes_on_the_results": {"notes": ["Of the sites that DFT relaxed, the cheapest is Ga1.", "Relaxing moves the nearest atoms: 4 O by between 0.28 Å inwards and 0.19 Å outwards. That counts only the distance from the site, and the whole move is up to 1.94 Å. The distances that shorten by 0.4 Å or more, to under 3.6 Å, are 1 Ba–O from 4.17 to 2.69 Å, 1 O–O from 2.93 to 1.36 Å, 1 Ga–O from 4.53 to 2.88 Å and 1 O–O from 4.63 to 3.18 Å.", "The crystal's gap in r²SCAN is 3.82 eV, and the vacancy leaves 7.0 electrons in it, about 0.7 eV above the valence band (from 0.4 to 1.1 eV in this cell), and 1.0 empty states in it, about 1.7 eV above the valence band. Further filled levels lie up to about 0.3 eV above the valence band.", "Many real oxides, nitrides and halides trap a hole on one or two anions beside a cation's vacancy, and a functional without exact exchange tends to spread it. So such a vacancy's empty levels may lie much deeper in the gap, and nothing here shows that it is a shallow acceptor.", "A learned potential (PET-OMat) gave DFT its first guess. It also pushed the atoms around this vacancy to look for other minima, and the lowest that it reached in that way led DFT to a higher form. Four further starting structures for DFT, on one of the sites, had a new bond between two of the vacancy's anions, or one anion moved into the empty site. One of the first kind gave the lowest form. Such a starting structure might lower another site too. Also relaxed: Ga1 from a starting structure with bonded anions, 0.05 eV higher (its largest move is O's 1.81 Å, its shortest new contact is O–O at 1.40 Å and its highest filled level lies about 0.8 eV above the valence band); Ga1 from a starting structure with an anion in the empty site, 0.40 eV higher (its largest move is O's 1.59 Å, its shortest new contact is O–O at 1.32 Å and its highest filled level lies about 1.2 eV above the valence band); Ga1 from its first guess, 0.47 eV higher (its largest move is Ba's 0.25 Å and its highest filled level lies about 0.3 eV above the valence band); Ga1 from a pushed guess, 1.52 eV higher. A further site was relaxed only with that potential, which can't rule out Ga2.", "The remaining notes are on the crystal's structure and ground state.", "Learned potentials relaxed some other structures of this formula and put them higher, and DFT didn't calculate them, so one may still be lower."]}, "run_times": {"this_property": ["The learned potential PET-OMat, relaxations of a supercell with a vacancy (95 atoms, 2 defect positions): 44 s on 16 vCPUs (Intel Xeon).", "r²SCAN relaxation in a fixed cell, 13 runs (2×2×2 k-mesh): from 36 s (95 atoms, 6 steps) to 2.7 min (95 atoms, spin-polarised, 10 steps) on 16 vCPUs (AMD EPYC), summing to 21 min.", "r²SCAN single point, 18 runs (95 atoms, spin-polarised): from 40 s to 3.0 min (both of those: 2×2×2 k-mesh) on 16 vCPUs (AMD EPYC), summing to 21 min.", "r²SCAN single point, 2 runs (24 atoms): 10 s (32 k-points) and 16 s (72 k-points) on 4 vCPUs (AMD EPYC).", "Together these used 11 vCPU-hours.", "Its runs, timed or not, include those on the perfect crystal, but not any shared ones behind its element's energy."]}}